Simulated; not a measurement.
{"step": "cyclo[CH(SiCl3)CHCHCHCH]* → cyclo[CH(SiCl2)CHCHCHCH]* + Cl*", "face": "hexagonal MoSi₂(10-11)", "about": "Part of a network of reactions for the thermal atomic layer deposition of MoSi2 on itself. The slab was cut from the crystal at rev-vdW-DF2's lattice (a = 4.612, c = 6.600 Å), and is 6.8 Å thick, with its lowest 45% of atoms held and Si outermost. In rev-vdW-DF2 it had the lowest surface energy, by only 0.7%, of 24 endings of 6 low-index faces that aren't polar, each in its smallest cell, at chemical potentials midway between those of the film's equilibria with its two neighbouring solids. In rev-vdW-DF2's tests of this slab with Cl, CO and an adatom, a finer k-mesh than the energies' moved an energy of adsorption by up to 0.02 eV (1.5%), a wider cell (where the site was the same) by 0.02 eV (1.3%), and more held layers by 0.03 eV (2.0%), where the percentages are of those energies' mean size. The solid MoSi2 of a cycle's reactions is the usual form, against which this one's static energy is +0.028 eV an atom in rev-vdW-DF2. The film is taken to be this form of the crystal, though it may grow in another, or be amorphous.", "method": "Plane-wave PAW DFT in our DFT code. rev-vdW-DF2 made the structures and vibrations, from starts that learned potentials proposed, and r²SCAN+rVV10, optB88-vdW and RPBE are single points on those structures. optB88-vdW is close kin to rev-vdW-DF2, so their agreement shows little, and RPBE has no dispersion, so it binds large fragments too weakly. A star marks what is adsorbed. Each fragment is alone in its cell on a clean face, where a film that grows is crowded and rough. Energies are electronic, with no zero-point energy unless they say so. The slab is Mo18Si42, with its lowest 27 atoms held, in a cell of 1.07 nm² by 25 Å, with a dipole correction. Its k-mesh is 2×2 shifted for structures and 3×3 for energies, which are extrapolated from a Gaussian smearing of 0.2 eV. Each energy had a search for lower electronic states. rev-vdW-DF2's also tested for a magnet, and the other methods have spin only where it found one. Wavenumbers are with the slab held still, so by the reduced mass the stretch of a bond to one of its atoms is too low, by up to about half where that atom is much the lighter. Reactants and products are each at their lowest found, and apart, from runs that aren't among those timed here. For a metal complex that any cycle doses, a whole silane, H2, O2, O3 and N2O, that is only among the forms in which it lands from the gas. Free molecules and solids were relaxed in rev-vdW-DF2 too, in cells and meshes of their own, and each method has one cutoff for them and the slab. Atoms count as bonded within 1.22 times the sum of their covalent radii plus 0.1 Å, and hollows of different stacking aren't told apart.", "search": "The learned potential PET-MAD began 18 scans and 40 guesses with the bonds half made, and refined the lowest, which it also tried at 24 other places. Another learned potential climbed from 32 copies of the lowest tops. DFT tried 2 of the lowest paths, and a lower one may exist. Moves between sites and conformers are taken to be faster than the step. One calculator jumped between all these structures, which is the likely cause of any warning on its trajectory's energy.", "known_errors": ["Against 15 barriers of small molecules on Ru, Rh, Ir and NiAl, derived from measurements (three are those of functionals that match molecular beams, one of them RPBE), the mean absolute error was 0.41 eV (46% of the mean size) in rev-vdW-DF2, 0.50 (55%) in r²SCAN+rVV10, 0.35 (39%) in optB88-vdW and 0.16 (18%) in RPBE. On average rev-vdW-DF2 put the 7 from the gas 0.56 eV (77%) too low, the 5 splittings on the surface 0.29 eV (31%) too low and the 3 recombinations 0.28 eV (22%) too high. In rev-vdW-DF2, 29 differences between them of over 0.2 eV (0.87 on average) were 58% off, and 86% had the right sign. So rev-vdW-DF2 missed our pass mark (0.2 eV and 25%, with differences under 50% off and 85% right in sign). RPBE met it. Trends between faces are barely tested. No measured case had a halogen, a precursor or a large ligand, or was on Mo or a silicide.", "A random 162 steps were searched again on PET-MAD alone, about three times as hard and from another seed. In rev-vdW-DF2 its top was over 0.1 eV lower (about 14% of a typical barrier) in 24, and that much higher in 11. Only 10 of the lower ones were converged saddles that lead to the products, and those were at most 0.5 eV lower.", "As a test of the program alone, VASP made r²SCAN+rVV10 single points on the same structures for 1099 steps of smaller fragments without spin. Its barriers differed from our DFT code's by a mean 0.004 eV (0.6% of their mean size), and by at most 0.03."], "outcome": "The top is a saddle that was converged on DFT's forces, with a negative curvature along its mode. DFT relaxations from its two sides gave the structures before and after it. Those could stop at 0.05 eV/Å, so either may be a shelf and no true minimum.", "top_above_the_reactants_eV": {"rev-vdW-DF2": 1.45, "r²SCAN+rVV10": 1.58, "optB88-vdW": 1.45, "RPBE": 1.52, "range": "0.13 eV, 9% of their mean size (0.13 eV without RPBE)"}, "top_above_the_free_molecule_eV": {"rev-vdW-DF2": 0.07, "r²SCAN+rVV10": 0.02, "optB88-vdW": 0.0, "RPBE": 1.3, "range": "1.30 eV, 374% of their mean size (0.07 eV without RPBE)", "signs": "too near zero to tell"}, "reaction_energy_eV": {"rev-vdW-DF2": -1.04, "r²SCAN+rVV10": -1.07, "optB88-vdW": -0.91, "RPBE": -0.28, "range": "0.79 eV, 96% of their mean size (0.16 eV without RPBE)", "signs": "agree"}, "rates": {"about": "By transition-state theory, at kT/h over the highest in free energy of the top and the two sides, with no tunnelling, diffusion or count of equivalent paths. Where two fragments meet, a constant is per site, and is to be multiplied by both coverages. The adsorbate's atoms vibrate harmonically on a rigid slab, with imaginary modes and those under 50 cm⁻¹ raised to that, which understates the entropy of what is loosely bound.", "°C": [200, 300, 400], "forward": {"rev-vdW-DF2_zero_point_change_to_the_top_eV": -0.04, "rev-vdW-DF2_prefactor_over_the_top_at_300_°C_per_s": "7.8e+12", "log10_rate_constant_per_s": {"rev-vdW-DF2": [-2.2, 0.5, 2.4], "r²SCAN+rVV10": [-3.5, -0.6, 1.4], "optB88-vdW": [-2.1, 0.5, 2.4], "RPBE": [-2.9, -0.1, 1.8], "range": [1.4, 1.1, 1.0], "range_without_RPBE": [1.4, 1.1, 1.0]}}, "backward": {"rev-vdW-DF2_zero_point_change_to_the_top_eV": -0.02, "rev-vdW-DF2_prefactor_over_the_top_at_300_°C_per_s": "4.9e+13", "log10_rate_constant_per_s": {"rev-vdW-DF2": [-12.6, -8.0, -4.8], "r²SCAN+rVV10": [-14.3, -9.4, -6.0], "optB88-vdW": [-11.2, -6.9, -3.8], "RPBE": [-5.3, -1.9, 0.4], "range": [9.0, 7.5, 6.4], "range_without_RPBE": [3.1, 2.5, 2.2]}}, "from_the_gas": {"about": "Of an ideal gas that is trapped at every collision, and then either leaves or takes this step, on 15 sites a nm².", "collisions_per_site_and_s_at_10_Pa": [5700.0, 5200.0, 4800.0], "log10_chance_per_collision": {"rev-vdW-DF2": [-6.9, -6.6, -6.4], "r²SCAN+rVV10": [-6.4, -6.2, -6.1], "optB88-vdW": [-6.1, -6.0, -5.9], "RPBE": [-20.0, -17.5, -15.7], "range": [13.9, 11.5, 9.8], "range_without_RPBE": [0.8, 0.6, 0.5]}}}, "in_rev-vdW-DF2": {"apart": {"cyclo[CH(SiCl3)CHCHCHCH]*": "C to 1 Si (×2)", "Cl*": "Cl to 1 Mo and 1 Si", "cyclo[CH(SiCl2)CHCHCHCH]*": "Si to 1 Mo and 1 Si; C to 1 Si (×2)"}, "along_the_path": {"before": {"eV_against_the_top_on_the_structures_mesh": -1.44, "parting_Si2–Cl3_Å": 2.06, "bonded": "C to 1 Si (×2)"}, "top": {"eV_against_the_top_on_the_structures_mesh": 0.0, "parting_Si2–Cl3_Å": 3.0, "bonded": "Cl to 1 Si; C to 1 Si (×2)"}, "after": {"eV_against_the_top_on_the_structures_mesh": -0.02, "parting_Si2–Cl3_Å": 3.52, "bonded": "Cl to 1 Si; C to 1 Si (×2)"}}, "at_the_top": {"bonds_to_the_slab_Å": {"Cl3–Si(s)": [2.24], "C11–Si(s)": [1.94], "C13–Si(s)": [1.93]}, "own_bonds_Å": {"Cl1–Si2": 2.08, "Si2–Cl4": 2.07, "Si2–C5": 1.91, "C5–C7": 1.5, "C7–C9": 1.34, "C9–C11": 1.5, "C5–C13": 1.55, "C11–C13": 1.55}, "bader_charge_e": -1.7, "bader_charges_e": {"Cl1": -0.72, "Si2": 2.11, "Cl3": -0.7, "Cl4": -0.72, "C5": -0.62, "C7": -0.03, "C9": -0.04, "C11": -0.59, "C13": -0.6}, "work_function_eV": {"clean": 5.07, "with_it": 5.07}, "moment_of_the_cell_μB": 0.73, "largest_move_of_a_slab_atom_Å": 0.24, "wavenumbers_cm-1": "50i 13 28 59 65 76 97 101 141 164 186 193 258 297 370 430 502 538 605 674 737 749 784 888 914 926 990 1009 1025 1069 1098 1109 1184 1197 1241 1312 1567 2830 2916 2941 3086 3110", "structure_Å": "Cl1 0.00 0.00 4.96; Si2 -1.56 -0.87 3.90; Cl3 -1.09 -2.88 1.72; Cl4 -3.13 -1.33 5.18; C5 -2.15 0.33 2.55; H6 -1.23 0.50 1.94; C7 -2.71 1.63 3.04; H8 -2.13 2.32 3.65; C9 -3.96 1.84 2.61; H10 -4.55 2.73 2.82; C11 -4.47 0.73 1.75; H12 -5.41 0.29 2.12; C13 -3.30 -0.30 1.73; H14 -3.65 -1.26 2.14; Si(s) -1.62 -3.27 -0.42; Si(s) -4.83 1.26 -0.08; Si(s) -2.76 -0.73 -0.07"}}, "notes": ["cyclo[CH(SiCl3)CHCHCHCH]* is taken as it lands from the gas, with no full bond from its Si to the slab. A form with one may be much lower, and may be the one in which it lands on another face."], "run_times": ["a search for a fragment's poses with the learned potential PET-MAD (74 atoms): 422 s on 16 vCPUs (AMD EPYC).", "a search for a step's saddles with the learned potential PET-MAD (74 atoms): 995 s on 16 vCPUs (Intel Xeon).", "rev-vdW-DF2 search for a saddle and its ends in our DFT code, with the learned potential PET-MAD choosing the steps, 3 runs (74 atoms): 224 to 761 s each on 16 vCPUs (AMD EPYC, Intel Xeon).", "rev-vdW-DF2 relaxation of a slab in our DFT code (60 atoms): 35 s on 16 vCPUs (Intel Xeon).", "rev-vdW-DF2 single point on a slab in our DFT code, with a search for lower electronic states, 4 runs (60 to 74 atoms): 21 to 287 s each on 16 vCPUs (AMD EPYC, Intel Xeon).", "r²SCAN+rVV10 single point on a slab in our DFT code, with a search for lower electronic states, 3 runs (60 to 74 atoms): 94 to 285 s each on 16 vCPUs (AMD EPYC, Intel Xeon).", "optB88-vdW single point on a slab in our DFT code, with a search for lower electronic states, 3 runs (60 to 74 atoms): 38 to 368 s each on 16 vCPUs (AMD EPYC, Intel Xeon).", "RPBE single point on a slab in our DFT code, with a search for lower electronic states, 3 runs (60 to 74 atoms): 33 to 226 s each on 16 vCPUs (AMD EPYC, Intel Xeon).", "searches for saddles and their ends with a learned potential, and not DFT (74 atoms): 15 s on one shared H100.", "rev-vdW-DF2 force constants of an adsorbate by finite differences in our DFT code, 6 runs (74 atoms): 252 to 438 s each on 16 vCPUs (AMD EPYC)."]}